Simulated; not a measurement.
{"formula": "Na5ErMo4O16", "space_group": "I4_1/a", "property": "electric field gradients and quadrupole couplings", "method": {"name": "r²SCAN", "program": "our DFT code", "known_error": "In our tests on 74 crystals, 83 quadrupole couplings of various elements lay typically 10% from the measured ones, and within 25% four times in five, though small ones can be far off."}, "notes": ["The gradients are for atoms at rest. Vzz is the tensor's principal value of largest size. A coupling is the size of eQVzz/h, for the isotope's tabulated quadrupole moment Q (Stone, IAEA, INDC(NDS)-0833, 2021). A site's number counts its element's sites in the structure's order.", "Any hyperfine field from the 4f moments of Er is left out.", "The remaining notes are on the crystal's structure and ground state.", "Er is calculated as trivalent, with its 4f electrons held in the core, so their moment and levels are left out. Its PAW file is pslibrary's, regenerated with an added f projector that was set by agreement with VASP.", "The gap in r²SCAN is usually too narrow, but the 4f levels that are left out, above all Pr's and Tb's, can really lie inside a wide gap, and make the real one narrower still."], "caution": "Some of these results are doubtful; see the notes after them.", "values": {"sites": {"Na1": {"Vzz_1e21_V_per_m2": -1.07, "asymmetry": 0.0, "Vzz_axis": "along c", "isotope": "23Na", "quadrupole_coupling_size_MHz": 2.7, "highest_NQR_line_MHz": 1.35}, "Na2": {"Vzz_1e21_V_per_m2": 0.89, "asymmetry": 0.85, "Vzz_axis": "at 83° to its shortest bond (to O)", "isotope": "23Na", "quadrupole_coupling_size_MHz": 2.24, "highest_NQR_line_MHz": 1.25}, "Er": {"Vzz_1e21_V_per_m2": null}, "Mo": {"Vzz_1e21_V_per_m2": -7.31, "asymmetry": 0.16, "isotope": "95Mo", "quadrupole_coupling_size_MHz": 3.89, "highest_NQR_line_MHz": 1.16}, "O1": {"Vzz_1e21_V_per_m2": 1.8, "asymmetry": 0.56, "isotope": "17O", "quadrupole_coupling_size_MHz": 1.11, "highest_NQR_line_MHz": 0.317}, "O2": {"Vzz_1e21_V_per_m2": 2.92, "asymmetry": 0.19, "isotope": "17O", "quadrupole_coupling_size_MHz": 1.81, "highest_NQR_line_MHz": 0.539}, "O3": {"Vzz_1e21_V_per_m2": 3.04, "asymmetry": 0.34, "isotope": "17O", "quadrupole_coupling_size_MHz": 1.88, "highest_NQR_line_MHz": 0.552}, "O4": {"Vzz_1e21_V_per_m2": 1.32, "asymmetry": 0.62, "isotope": "17O", "quadrupole_coupling_size_MHz": 0.819, "highest_NQR_line_MHz": 0.231}}}, "structure": {"origin_choice": 2, "cell": {"a": 11.342, "c": 11.294}, "sites": [["Na", "4a", 0, 0.25, 0.125], ["Na", "16f", 0.12, 0.0455, 0.8444], ["Er", "4b", 0, 0.25, 0.625], ["Mo", "16f", 0.0927, 0.0678, 0.364], ["O", "16f", 0.0309, 0.3977, 0.2755], ["O", "16f", 0.061, 0.3621, 0.7875], ["O", "16f", 0.0817, 0.428, 0.5607], ["O", "16f", 0.1802, 0.4654, 0.9791]], "relaxed_in": "r²SCAN", "starting_structure": "a calculated one from the Materials Project"}, "ground_state": {"method": "r²SCAN", "program": "our DFT code", "energy_above_hull_meV_per_atom": 0, "magnetic_order_without_4f_moments": "none"}, "notes_on_the_results": {"notes": ["In 10²¹ V/m², Vzz comes out as −4.57 (asymmetry 0.00) at Er. That isn't given as a value, since the 4f electrons are frozen as a round shell, which leaves out their own gradient.", "Where the asymmetry is near 1, Vzz's sign and axis say little."]}, "run_times": {"this_property": ["Our DFT code, r²SCAN single point with electric field gradients (52 atoms, 4×4×4 k-mesh): 25 s on 16 vCPUs (AMD EPYC)."]}}